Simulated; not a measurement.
{"formula": "NiZr2S4", "space_group": "Fd-3m", "property": "band gap", "method": {"name": "HSE06, without phonons or spin–orbit coupling", "program": "dft", "known_error": "In our tests HSE06 closed several narrow gaps, of up to 0.3 eV, and an optical one of 0.75 eV. A zero can also be false where the real crystal has a lower symmetry."}, "notes": ["The calculation keeps the crystal's symmetry, so it could miss a gap that needs orbitals or charges to order, or atoms to pair."], "values": {"band_gap_eV": 0.0}, "structure": {"origin_choice": 2, "cell": {"a": 10.289}, "sites": [["Ni", "8a", 0.125, 0.125, 0.125], ["Zr", "16d", 0.5, 0.5, 0.5], ["S", "32e", 0.249, 0.249, 0.249]], "relaxed_in": "r²SCAN", "starting_structure": "a calculated one from the Alexandria database"}, "ground_state": {"method": "r²SCAN", "program": "dft", "energy_above_hull_meV_per_atom": 65, "band_gap_eV": 0.0, "magnetic_order": "none"}, "notes_on_the_results": {"notes": ["The bands touch, cross or nearly do, so any gap is under 0.05 eV.", "The band edges aren't followed once the gap has closed, so how far the bands overlap or have crossed is unknown.", "The remaining notes are on the crystal's structure and ground state.", "The crystal lies 65 meV per atom above another structure of this formula, one from the Materials Project in space group Cm."]}, "run_times": {"this_property": ["HSE06 single point with band energies (14 atoms, 4×4×4 k-mesh, bands at 6 k-points): 33 s on 16 vCPUs (AMD EPYC).", "HSE06 single point (14 atoms, 4×4×4 k-mesh): 21 s on 16 vCPUs (AMD EPYC).", "Together these used 14 vCPU-minutes."]}}